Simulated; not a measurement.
{"material": "amorphous Si₆₀Al₄₀ oxynitride with 11% N", "nominal_atomic_percent": {"Al": 14.78, "N": 6.94, "O": 56.11, "Si": 22.17}, "how_its_cells_were_made": "The learned potential PET-MAD-S 1.6 cooled 6 melts of about 101 atoms (starting temperature 4000 to 4200 K) at 88 to 93 K/ps, with its pressure corrected to DFT's, to 45% of their starting temperature, and then to 300 K in a few ps. VASP, in r²SCAN+rVV10 without spin, then relaxed each glass's atoms and volume at 0 K. Springs kept the hot anions from pairing. So fast a quench leaves more disorder than a real glass has, and the composition may really crystallise or unmix.", "cell": "Number 4 of 6. One cell's values scatter about the glass's.", "atoms_in_the_cell": {"Al": 15, "N": 7, "O": 56, "Si": 22}, "structure": {"method": "A learned potential's quench, last relaxed in r²SCAN+rVV10 by our DFT code.", "cubic_cell_side_angstrom": 10.819, "positions_angstrom": {"Al": [[7.6, 5.92, 1.2], [3.36, 7.86, 5.68], [4.88, 10.04, 7.49], [8.4, 7.07, 7.61], [7.61, 8.32, 3.38], [6.36, 7.7, 9.18], [9.89, 7.98, 1.26], [5.95, 2.22, 5.68], [10.16, 3.46, 0.41], [4.93, 10.0, 2.38], [5.3, 2.06, 0.62], [1.6, 3.31, 9.6], [9.64, 0.36, 1.4], [3.32, 2.96, 3.08], [7.94, 5.1, 9.64]], "N": [[9.2, 5.92, 8.69], [2.25, 2.01, 8.48], [6.47, 6.69, 7.44], [5.58, 4.14, 6.11], [3.27, 7.31, 9.94], [9.13, 6.69, 5.93], [4.31, 5.96, 0.9]], "O": [[8.6, 4.63, 0.39], [1.21, 6.05, 3.11], [4.09, 2.2, 4.48], [6.59, 9.78, 3.11], [4.01, 10.41, 3.79], [9.87, 4.76, 4.12], [1.57, 3.69, 3.93], [10.24, 8.88, 6.75], [4.42, 1.54, 10.09], [2.33, 0.23, 10.7], [0.1, 4.34, 9.82], [8.27, 7.4, 1.94], [4.78, 8.77, 1.17], [0.46, 0.36, 1.76], [0.12, 8.33, 2.56], [7.05, 4.23, 8.32], [4.44, 6.5, 5.46], [6.61, 7.43, 4.48], [2.77, 4.41, 10.17], [6.83, 6.35, 10.38], [8.74, 2.54, 8.88], [6.79, 2.63, 10.73], [9.28, 1.84, 0.37], [8.98, 8.98, 4.23], [8.45, 0.67, 2.55], [6.65, 1.61, 4.19], [4.95, 8.81, 6.12], [7.68, 8.64, 6.52], [5.06, 0.62, 6.19], [9.74, 10.32, 8.92], [7.59, 0.22, 10.0], [0.94, 2.38, 0.14], [0.99, 2.59, 6.23], [2.76, 7.82, 7.26], [9.01, 3.97, 6.5], [10.48, 6.86, 0.09], [4.62, 3.35, 1.68], [2.5, 7.89, 1.79], [4.73, 5.24, 8.77], [2.53, 0.56, 5.83], [0.55, 5.12, 6.08], [1.11, 6.41, 8.7], [7.23, 2.0, 6.84], [6.5, 5.23, 2.33], [3.45, 10.54, 8.31], [2.22, 8.08, 4.4], [2.66, 1.74, 2.07], [1.11, 8.98, 8.87], [10.81, 4.01, 1.87], [9.25, 9.58, 0.54], [8.06, 8.36, 9.23], [5.71, 0.77, 1.83], [0.53, 0.29, 7.23], [4.15, 4.69, 3.57], [3.01, 4.38, 5.96], [5.65, 9.16, 8.73]], "Si": [[0.07, 9.78, 7.93], [1.61, 1.16, 1.01], [1.53, 3.94, 5.61], [3.15, 0.85, 9.4], [1.7, 1.35, 7.02], [8.09, 3.13, 7.5], [9.15, 8.35, 5.66], [8.0, 1.79, 10.15], [5.81, 5.07, 7.55], [9.78, 5.19, 5.7], [3.7, 7.61, 0.79], [3.88, 0.65, 4.99], [0.38, 4.68, 3.2], [4.96, 4.92, 2.06], [8.58, 9.76, 9.83], [6.95, 0.62, 3.02], [6.26, 7.77, 6.02], [3.77, 5.62, 10.06], [10.62, 5.97, 9.55], [4.35, 4.92, 5.24], [2.1, 7.7, 8.69], [1.49, 7.65, 3.03]]}}, "density": {"method": "The volume that VASP's r²SCAN+rVV10 gave after the learned potential's quench.", "known_error": "It was 4% from the measured density (root mean square) in 45 oxide glasses and dense films.", "g_per_cm3": 2.64}, "thermal_conductivity": {"method": "Calculated by the harmonic theory of Allen and Feldman, in r²SCAN+rVV10 without spin, by our plane-wave PAW DFT code. That relaxed the cell's atoms again at its volume, to 0.003 eV/Å, and found its force constants by perturbation theory, at 500 eV and Γ. They were interpolated to 4×4×4 wavevectors, with the long-ranged forces of the Born charges. A mode's diffusivity sums its couplings to the others by the heat flux, and we gave that sum's delta function a Gaussian's standard deviation of 1.5 meV, which is four spacings of the lower half of the modes. The modes have Bose–Einstein statistics, and the structure is frozen at every temperature. Anharmonicity, the long free paths of sound waves, any electrons' heat and a film's interfaces are left out.", "known_error": "It usually reads low, and it failed its check on films. For about 55 bulk oxide glasses at room temperature, it gave a median 0.8 of the measured value, and 0.65 to 1.1 for eight in ten. About a quarter of those were measured as diffusivities, which we multiplied by our own heat capacities. For 19 oxide and nitride films the median was 0.8 too, but that range was 0.5 to 1.6, and it predicted the changes between one laboratory's films no better than assuming none. In–Zn and In–Ga–Zn oxides read 0.45 to 0.75, and no oxide of Hf or Zr could be checked. Other temperatures are nearly unchecked, and the cold values can be much lower still, as Si₃N₄'s was at 100 K.", "cautions": ["Some of these results are doubtful; see the notes after them."], "at_300_k_w_per_m_k": 1.12, "along_x_y_and_z_at_300_k_w_per_m_k": [1.16, 1.03, 1.19], "by_temperature_w_per_m_k": {"100 K": 0.52, "150 K": 0.751, "200 K": 0.916, "250 K": 1.04, "300 K": 1.12, "400 K": 1.24, "500 K": 1.31, "600 K": 1.36}, "notes_on_the_results": {"cautions": ["In this cell, some interpolated modes away from Γ are imaginary, and are left out."]}}, "dielectric_response": {"method": "Perturbation theory in r²SCAN+rVV10 by our DFT code, on a shifted 2×2×2 mesh, with the ions' part from the harmonic modes at Γ. One soft mode can dominate that part in a cell.", "known_error": "These weren't themselves checked against measurements. In 356 oxide cells both constants were a median 2% above those of a method in VASP, whose static constant erred by about 25% against measured oxides. That one was 1.6 to 1.8 times too high for five of nine films with much La or Zr, and only 0.4 to 0.6 of the four highest measured constants, those of Nb₂O₅, SrTa₂O₆, LaLuO₃ and a bismuth borate.", "electronic_dielectric_constant": 2.58, "static_dielectric_constant": 5.92, "mean_born_charges_e": {"Al": 2.76, "N": -2.03, "O": -1.74, "Si": 3.19}}, "run_times": ["r²SCAN+rVV10 relaxation, perturbation theory with a field and Allen–Feldman sums in our DFT code (100 atoms): 346 s on 16 vCPUs (AMD EPYC)."]}